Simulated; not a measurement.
{"formula": "Cs2Sc2HfS6", "space_group": "C2/m", "property": "effective masses", "method": {"name": "r²SCAN+rVV10 without spin–orbit coupling or phonons, as the bare bands' conductivity masses, averaged over each edge's carriers at 300 K", "program": "The DFT code and BoltzTraP2 26.3.1", "known_error": "In our tests against HSE06 with spin–orbit coupling, r²SCAN's mean masses were 8% off for the electrons of 12 semiconductors and 13% off for the holes of nine, which were mostly too light."}, "notes": ["A carrier's mass is the harmonic mean over directions.", "The distance to the next band is the least at one k-point, among the states within 0.1 eV of the edge.", "Coordinates of k are in the reciprocal axes of the conventional cell.", "The remaining notes are on the crystal's structure and ground state.", "The gap in r²SCAN+rVV10 is typically 20 to 30% too narrow, by our tests."], "values": {"electron_mass_mₑ": 0.74, "electron_masses_by_direction_mₑ": {"along b": 0.49, "at 4° from the normal to the bc plane": 0.76, "at 4° from c": 1.4}, "electron_density_of_states_mass_mₑ": 1.3, "effective_density_of_conduction_states_at_300_K_per_cm3": 3.6e+19, "conduction_bottom_at": "zone-boundary point k = (0, 1, 0)", "distance_to_the_next_conduction_band_eV": 0.42, "hole_mass_mₑ": 0.71, "hole_masses_by_direction_mₑ": {"along a": 0.47, "along b": 0.49, "normal to the ab plane": 44}, "hole_density_of_states_mass_mₑ": 2.1, "effective_density_of_valence_states_at_300_K_per_cm3": 7.7e+19, "valence_top_at": "Γ", "distance_to_the_next_valence_band_eV": 0.0}, "structure": {"cell": {"a": 6.49, "b": 11.24, "c": 8.429, "beta": 105.15}, "sites": [["Cs", "4g", 0, 0.1673, 0], ["Sc", "4h", 0, 0.3331, 0.5], ["Hf", "2c", 0, 0, 0.5], ["S", "4i", 0.2709, 0, 0.3271], ["S", "8j", 0.2239, 0.1635, 0.6734]], "relaxed_in": "r²SCAN+rVV10", "starting_structure": "a calculated one from the Alexandria database"}, "ground_state": {"method": "r²SCAN+rVV10", "program": "dft", "energy_above_hull_meV_per_atom": 0, "magnetic_order": "none"}, "notes_on_the_results": {"notes": ["Two bands meet at the valence top, to within 5 meV."]}, "run_times": {"this_property": ["r²SCAN+rVV10 single point with band energies, 6 runs (11 atoms, 30 k-points): from 6 s (bands at 63 k-points) to 18 s (bands at 320 k-points) on 16 vCPUs (AMD EPYC), summing to 73 s.", "BoltzTraP2, band interpolation and Boltzmann transport (11 atoms, 6 bands, 751 irreducible k-points): 25 s on 4 vCPUs (Intel Xeon).", "Together these used 21 vCPU-minutes."]}}